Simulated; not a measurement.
{"formula": "LiHgPO4", "space_group": "P-42_1m", "property": "dielectric response", "method": {"name": "r²SCAN perturbation theory, at 0 K", "program": "dft", "known_error": "In our tests against measurements, in r²SCAN, electronic permittivities of main-group and closed-shell compounds were typically 4% too high (65 crystals), and static ones under 20 were 4% off (85, mostly measured at room temperature)."}, "notes": ["The indices and the reflectance, at normal incidence, hold well below the gap and above the vibrations, and the polarisability is by Clausius and Mossotti's relation. A single permittivity is a mean over directions, and the single index and the reflectance follow from the mean electronic permittivity. The principal indices are listed lowest first, and the birefringence is their spread.", "Tensors have x along a and y in the plane of a and b, and a Born tensor is that of the atom at its site's listed position, with a row for each direction of the field. An element's sites are numbered in the structure's order.", "The listed frequencies are harmonic, at Γ and transverse, with each degenerate set given once. Stability away from Γ wasn't calculated.", "The static permittivity is for a cell that keeps its shape, so it leaves out any part from a piezoelectric strain.", "The values leave out spin–orbit coupling.", "The remaining notes are on the crystal's structure and ground state.", "The gap in r²SCAN is typically 20 to 30% too narrow, by our tests."], "structure": {"cell": {"a": 4.606, "c": 8.086}, "sites": [["Li", "2a", 0, 0, 0], ["Hg", "2c", 0, 0.5, 0.3363], ["P", "2c", 0, 0.5, 0.7621], ["O", "4e", 0.1836, 0.6836, 0.6396], ["O", "4e", 0.3072, 0.8072, 0.1287]], "relaxed_in": "r²SCAN", "starting_structure": "a measured one from the Crystallography Open Database"}, "values": {"static_permittivity": 8.19, "electronic_permittivity": 3.31, "ionic_permittivity": 4.88, "refractive_index": 1.82, "principal_refractive_indices": [1.708, 1.873, 1.873], "birefringence": 0.165, "reflectance_below_the_gap": 0.084, "electronic_polarisability_Å3_per_formula_unit": 8.91, "static_permittivity_tensor": [[8.56, 0, 0], [0, 8.56, 0], [0, 0, 7.46]], "electronic_permittivity_tensor": [[3.51, 0, 0], [0, 3.51, 0], [0, 0, 2.92]], "born_charges_e": [{"site": "Li", "mean": 1.1, "tensor": [[1.0, -0.04, 0], [0.04, 1.0, 0], [0, 0, 1.29]]}, {"site": "Hg", "mean": 2.39, "tensor": [[2.62, -0.43, 0], [-0.43, 2.62, 0], [0, 0, 1.94]]}, {"site": "P", "mean": 3.58, "tensor": [[3.91, 0.2, 0], [0.2, 3.91, 0], [0, 0, 2.93]]}, {"site": "O1", "mean": -1.79, "tensor": [[-1.97, -0.93, 0.57], [-0.93, -1.97, 0.57], [0.25, 0.25, -1.44]]}, {"site": "O2", "mean": -1.74, "tensor": [[-1.8, -0.48, -0.23], [-0.48, -1.8, -0.23], [-0.21, -0.21, -1.64]]}], "infrared_active_frequencies_cm-1": [52, 103, 123, 151, 200, 384, 402, 411, 426, 507, 525, 567, 608, 958, 959, 1005, 1037], "permittivity_that_each_adds": [0.13, 1.8, 0.97, 0.02, 0.12, 0.22, 0.2, 0.22, 0.17, 0.18, 0.1, 0.1, 0.02, 0.0, 0.36, 0.11, 0.15], "other_optical_frequencies_cm-1": [70, 152, 183, 196, 371, 429, 437, 462, 602, 955, 1065], "highest_polar_longitudinal_frequency_cm-1": 1106}, "ground_state": {"method": "r²SCAN", "program": "dft", "energy_above_hull_meV_per_atom": 0, "magnetic_order": "none"}, "notes_on_the_results": {"notes": ["Of the 4.88 that the ions add to the mean permittivity, 1.80 comes from the vibration at 103 cm⁻¹ (kinetic energy 55% O, 25% Hg and 14% P) and 0.97 from that at 123 cm⁻¹ (43% O, 33% Hg and 22% P). The lowest vibration that adds 0.1 or more is at 52 cm⁻¹ (89% Hg), and adds 0.13. The polar vibrations' mean frequency, weighted by what each adds and taken over inverse squares, is 129 cm⁻¹.", "The lowest optical vibration's kinetic energy is 89% Hg, and the highest one's 58% O and 42% P."]}, "run_times": {"this_property": ["r²SCAN DFPT Γ-point phonons, permittivity and Born charges with their ground state (14 atoms, 75 k-points, further k-points of its own for the field's response): 31 s on 16 vCPUs (AMD EPYC)."]}}